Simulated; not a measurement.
{"formula": "Ba2MgBi2", "space_group": "Cmc2_1", "property": "point defect", "of": {"defect": "interstitial Ba"}, "method": {"name": "r²SCAN+rVV10 supercell at one k-point, searched from several starting structures in PBEsol, corrected for its size, and set against HSE06's band edges", "program": "VASP 6.6.1, with our DFT code for the band edges and the permittivity, and pydefect 0.10.1 for the correction"}, "notes": ["Charges from +2 to 0 were calculated, in a supercell of 50 atoms whose images lie 12.9 Å apart. There, at one mean-value k-point, away from Γ, VASP relaxed six defect structures with PBEsol, and then, with r²SCAN+rVV10, the best at each charge that the defect held. A relaxation stops, often at its first step in the second functional, once it is predicted to gain under 4 meV more in the first or 8 meV in the second, and that gain is counted. One that runs out of steps may have up to 50 meV left. The size correction (after Kumagai and Oba) uses a static permittivity of 16.1 to 16.4 by axis.", "Only its likeliest places were calculated, so a lower one may have been missed. Only the nearest neighbours are listed, so longer bonds may be left out.", "The remaining notes are on the crystal's structure and ground state.", "The ground state's two gaps alone don't show whether spin–orbit coupling has inverted the bands.", "Without spin–orbit coupling, the gap in r²SCAN+rVV10 of a compound of Pb, Bi or Po can be far wider than the real one, as it is in PbTe and Bi₂Te₃.", "With spin–orbit coupling a gap in r²SCAN+rVV10 is usually too narrow, unless the bands are inverted, so it needn't be nearer the real one than the gap without."], "caution": "Some of these results are doubtful; see the notes after them.", "values": {"host_band_gap_eV": 0.95, "stable_charges": [2, 1, 0], "further_charges_may_be_stable": true, "transition_levels": [{"charges": "+2/+1", "above_valence_band_eV": 0.92, "below_conduction_band_eV": 0.03, "kind": "shallow donor"}, {"charges": "+1/0", "above_valence_band_eV": 0.94, "below_conduction_band_eV": 0.01, "kind": "shallow donor"}], "formation_energy_with_fermi_level_at_valence_band_top_eV": {"+2": -0.03, "+1": 0.89, "0": 1.83}, "formation_energy_with_fermi_level_in_mid_gap_eV": 0.92, "growth_for_these_energies": {"favours_the_defect": "most", "chemical_potentials_from_elements_at_0_K_eV": {"Ba": -0.79}, "in_equilibrium_with": ["elemental Mg", "solid Ba₅Bi₃ from the Materials Project"]}, "opposite_growth": {"chemical_potentials_from_elements_at_0_K_eV": {"Ba": -1.83}, "in_equilibrium_with": ["solid BaMg₂Bi₂ from the Materials Project", "solid Ba₁₁Bi₁₀ (structure by analogy)"], "adds_to_formation_energy_eV": 1.05}}, "structure": {"cell": {"a": 4.996, "b": 18.659, "c": 8.538}, "sites": [["Ba", "4a", 0, 0.0325, 0], ["Ba", "4a", 0, 0.205, 0.3254], ["Mg", "4a", 0, 0.4076, 0.148], ["Bi", "4a", 0, 0.1686, 0.7278], ["Bi", "4a", 0, 0.4372, 0.7929]], "relaxed_in": "r²SCAN+rVV10", "starting_structure": "a calculated one from the Open Quantum Materials Database"}, "ground_state": {"method": "r²SCAN+rVV10", "program": "our DFT code", "energy_above_hull_meV_per_atom": 0, "magnetic_order": "none"}, "notes_on_the_results": {"notes": ["Aligned by the mean electrostatic potential, HSE06's valence-band top lies 0.16 eV below r²SCAN+rVV10's, and its conduction-band bottom level with r²SCAN+rVV10's, whose gap is 0.79 eV with the supercell's settings. These values leave out spin–orbit coupling, which narrows the ground state's gap by 0.42 eV. Unless it is said below, a deep level stays put while those edges move, so its depth changes by that edge's shift.", "The level (+2/+1) is shallow: no deeper state of its electron was found by a search that began in PBEsol, and a hydrogen-like model with a calculated band mass of 0.16 free-electron masses binds it by roughly 0.034 eV. The level (+1/0) is shallow: no deeper state of its electron was found by a search that began in PBEsol, and a hydrogen-like model with a calculated band mass of 0.16 free-electron masses binds it by under 0.01 eV.", "At a charge of +2, it has 4 Bi at 3.36 to 3.46 Å, 4 Ba at 3.57 to 4.10 Å and 1 Mg at 3.63 Å, and one Ba atom has moved 1.3 Å away from it.", "From its element at 0 K, whatever else that would form, it costs 0.79 eV less.", "No run was made at a negative charge, since the search stops where PBEsol shows no level of the defect's own for more electrons, so such a state isn't ruled out.", "With the Fermi level less than 0.01 eV above the valence-band top its energy is below zero, so it would form until it had pushed the Fermi level back.", "Another form of this crystal is 3 meV per atom lower, so this one may be unstable to a distortion that this supercell can't hold."], "on_the_method": {"known_error": "This sort of defect wasn't checked systematically, but donors' levels deeper than 0.1 eV were 0.4 eV from measured ones on average, and anion vacancies' 0.6 eV; formation energies were 0.5 eV off for Schottky and Frenkel pairs, nearly all in halides, and a like calculation of neutral oxygen vacancies was 0.8 eV off."}}, "run_times": {"this_property": ["Our DFT code, r²SCAN single point, 2 runs (10 atoms): 17 s (24 k-points) and 34 s (144 k-points) on 4 vCPUs (AMD EPYC).", "Our DFT code, r²SCAN single point with band energies (10 atoms, 60 k-points, bands at 102 k-points): 25 s on 16 vCPUs (AMD EPYC).", "Our DFT code, r²SCAN single point with band energies (10 atoms, 60 k-points, bands at 11 k-points): 23 s on 4 vCPUs (AMD EPYC).", "Our DFT code, HSE06 single point with band energies (10 atoms, 48 k-points, bands at 2 k-points): 2.0 min on 32 vCPUs (AMD EPYC).", "Our DFT code, r²SCAN single point with band energies (10 atoms, 48 k-points, bands at 4 k-points): 14 s on 4 vCPUs (Intel Xeon).", "Our DFT code, r²SCAN DFPT Γ-point phonons, permittivity and Born charges with their ground state (10 atoms, 60 k-points, 540-point k-mesh for the density and further k-points of its own for the field's response): 3.2 min on 16 vCPUs (AMD EPYC).", "pydefect, finite-size charge corrections, 5 runs: 2 to 3 s each on 4 vCPUs (AMD EPYC), summing to 12 s.", "Its runs, timed or not, include those on the perfect crystal, and any on an element, but not those behind its hull of competing phases."]}}